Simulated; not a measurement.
{"formula": "Rb4LiCu3F12", "space_group": "I4/mmm", "property": "magnetic ordering temperature, exchange couplings and magnons", "method": {"name": "r²SCAN fit to collinear orders' energies, with a classical Monte Carlo", "program": "The DFT code and UppASD 6.0.2", "known_error": "Our tests had too few crystals with such spins to give its error."}, "notes": ["These values belong to the calculated collinear order, which may well not be the real one, and another order would have others.", "The couplings are from the energies of collinear orders, with the relaxed crystal held. 17 runs were made, in cells of up to 80 atoms. The k-meshes have 16 to 36 points.", "The Curie–Weiss temperature is much rougher than an ordering temperature, and can have the wrong sign where couplings compete.", "An element's sites are numbered as they come in the structure.", "The remaining notes are on the crystal's structure and ground state.", "r²SCAN can choose the wrong magnetic order, or give one to a crystal that really has none."], "caution": "Some of these results are doubtful; see the notes after them.", "structure": {"cell": {"a": 8.29, "c": 7.94}, "sites": [["Rb", "8f", 0.25, 0.25, 0.25], ["Li", "2a", 0, 0, 0], ["Cu", "2b", 0, 0, 0.5], ["Cu", "4c", 0, 0.5, 0], ["F", "4d", 0, 0.5, 0.25], ["F", "4e", 0, 0, 0.2579], ["F", "8i", 0.273, 0, 0], ["F", "8j", 0.2638, 0.5, 0]], "relaxed_in": "r²SCAN", "starting_structure": "a guess, made by putting other elements into another crystal's structure, and relaxing or resizing it with learned potentials"}, "values": {"neel_temperature_K": null}, "ground_state": {"method": "r²SCAN", "program": "dft", "energy_above_hull_meV_per_atom": 0, "magnetic_order": "antiferromagnetic", "kind_of_order_is_decided_in_this_method": false}, "notes_on_the_results": {"notes": ["This fit gave KCuF₃ five times its measured temperature, so with spins on Cu none of the figures below is given as a value.", "They are fitted to E = −Σ J e·e over pairs of unit vectors, so a positive J favours parallel spins. There are 7 couplings, out to 7.9 Å, which take in those of longer bonds. Of the couplings, 3 are too small to tell from none, and taken as none. The fit has no separate term for one bond within that reach, at 7.94 Å, so its coupling is either missing or taken in by others. The fit misses the energies by 2.8 meV per spin, where those energies span 90 meV per spin. So large a misfit could hide weak couplings that matter, so the results are rough. The spins are Cu2 1.0 and Cu1 2.0 μB, by the orders' net moments.", "The chief couplings in meV, each with the first atom's number of such neighbours and how their spins lie: Cu2–Cu2 −19.7 (2 at 3.97 Å, opposed), −1.9 (4 at 5.86 Å, parallel); Cu2–Cu1 +23.4 (2 at 4.14 Å, parallel), −2.3 (4 at 5.74 Å, opposed).", "All of one atom's couplings add up to: Cu2 +88.0, Cu1 +112 meV. In such a sum each counts as positive where it favours this order. In the model, parallel spins lie 38 meV per spin above this order, with the structure held.", "In the model this order is stable against every small turn, so no spiral, canting or other order lies lower.", "In a classical Monte Carlo (UppASD) it orders at 249 K, against 375 K in mean field. The Curie–Weiss temperature is +134 K for these classical spins.", "Magnons, by UppASD's linear spin-wave theory without anisotropy: their band is 252 meV wide, and long waves travel at 31 km/s.", "With the same couplings, quantum spins that all had one S would have mean-field and Curie–Weiss temperatures (S + 1)/S times as large as these classical ones. But the model's moments differ in size, and if the real spins do too, no such factor holds.", "The remaining notes are on the crystal's structure and ground state.", "The crystal's relaxation began in space group Im-3m with 20 atoms in the primitive cell, and didn't keep that symmetry.", "The magnetic order is undecided, since the states that were compared may fill their orbitals differently.", "Against the structure on which the magnetic orders were first compared, the lowest one's relaxation strains the crystal by up to 2.6% and shifts atoms by up to 0.11 Å.", "Without a U, the gap in r²SCAN of a compound with moments on an open d shell can be several times too narrow."]}, "run_times": {"this_property": ["r²SCAN single point, 17 runs (spin-polarised): from 7 s (40 atoms, 36 k-points) to 76 s (80 atoms, 16 k-points) on 16 vCPUs, summing to 5.9 min.", "UppASD, classical Heisenberg Monte Carlo temperature scan with the model's ground state and spin waves (6 spins and 36 couplings per cell, supercells of some thousands of spins): 30 s on 16 vCPUs (AMD EPYC).", "Together these used 1.7 vCPU-hours."]}}